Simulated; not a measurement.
{"formula": "ZnAs2O4", "space_group": "P2_1/c", "property": "point defect", "of": {"defect": "Ge on As's site", "site": ["As", "4e", 0.0094, 0.7267, 0.0906]}, "method": {"name": "r²SCAN+rVV10 supercell at one k-point, searched from several starting structures in PBEsol, corrected for its size, and set against HSE06's band edges", "program": "VASP 6.6.1, with our DFT code for the band edges and the permittivity, and pydefect 0.10.1 for the correction", "known_error": "Twenty donors' levels were 0.15 eV from measured ones on average, but the seven deeper than 0.1 eV were 0.4 off and the worst 1.4; formation energies were 0.5 eV off for Schottky and Frenkel pairs, nearly all in halides, and a like calculation of neutral oxygen vacancies was 0.8 eV off."}, "notes": ["The remaining notes are on the crystal's structure and ground state.", "The gap in r²SCAN+rVV10 is typically 20 to 30% too narrow, by our tests."], "caution": "Some of these results are doubtful; see the notes after them.", "structure": {"cell": {"a": 4.531, "b": 4.989, "c": 17.469, "beta": 91.07}, "sites": [["Zn", "4e", 0.2452, 0.0122, 0.2487], ["As", "4e", 0.0094, 0.7267, 0.0906], ["As", "4e", 0.4926, 0.7175, 0.9068], ["O", "4e", 0.0093, 0.2346, 0.8091], ["O", "4e", 0.1097, 0.6204, 0.9117], ["O", "4e", 0.3915, 0.6295, 0.0836], ["O", "4e", 0.496, 0.2372, 0.6936]], "relaxed_in": "r²SCAN+rVV10", "starting_structure": "a measured one from the Crystallography Open Database"}, "values": {"host_band_gap_eV": 4.84, "stable_charges": [1, 0, -1], "transition_levels": [{"charges": "+1/0", "above_valence_band_eV": 2.03, "below_conduction_band_eV": 2.82}, {"charges": "0/-1", "above_valence_band_eV": 2.04, "below_conduction_band_eV": 2.8}], "formation_energy_with_fermi_level_at_valence_band_top_eV": {"+1": -0.01, "0": 2.01, "-1": 4.06}, "formation_energy_with_fermi_level_in_mid_gap_eV": 1.64, "growth_for_these_energies": {"favours_the_defect": "most", "chemical_potentials_from_elements_at_0_K_eV": {"Ge": -1.32, "As": 0.0}, "in_equilibrium_with": ["elemental As", "solid GeO₂ from the Materials Project", "solid Zn₂GeO₄ from Alexandria"]}, "unpaired_electrons": {"+1": 0, "0": 1, "-1": 0}, "capture_of_a_carrier": {"charge_before": 0, "captures": "electron", "zero_phonon_line_eV": 2.8, "relaxation_energy_eV": 0.9, "mean_phonon_energy_meV": 66, "huang_rhys_factor": 13.7, "classical_barrier_to_nonradiative_capture_eV": 1.0, "emission_peak_if_radiative_eV": 1.9, "emission_width_at_300_K_eV": 0.62}}, "ground_state": {"method": "r²SCAN+rVV10", "program": "our DFT code", "energy_above_hull_meV_per_atom": 0, "magnetic_order": "none"}, "notes_on_the_results": {"notes": ["Charges from +1 to −1 were calculated, in a supercell of 112 atoms whose images lie 10.0 Å apart. There, at one mean-value k-point, away from Γ, VASP relaxed ten defect structures with PBEsol, and then, with r²SCAN+rVV10, the best at each charge that the defect held. A relaxation stops, often at its first step in the second functional, once it is predicted to gain under 4 meV more in the first or 8 meV in the second, and that gain is counted. One that runs out of steps may have up to 50 meV left. The size correction (after Kumagai and Oba) uses a static permittivity of 6.7 to 9.8 by axis. Of two sites it is on the one that is lowest at a charge of −1, by 0.02 eV in PBEsol. Its other charges were started only there, and on another site its levels may differ.", "Aligned by the mean electrostatic potential, HSE06's valence-band top lies 0.53 eV below r²SCAN+rVV10's, and its conduction-band bottom 0.38 eV above r²SCAN+rVV10's, whose gap is 3.93 eV with the supercell's settings. Unless it is said below, a deep level stays put while those edges move, so its depth changes by that edge's shift.", "At a charge of −1, it has 3 O at 1.86 to 1.94 Å, where As had 3 O at 1.77 to 1.81 Å. At a charge of 0, with one unpaired electron and 45% of the atoms' spin on one Ge, it has 3 O at 1.79 to 1.83 Å, where As had 3 O at 1.77 to 1.81 Å. At a charge of +1, it has 4 O at 1.74 to 1.81 Å, where As had 3 O at 1.77 to 1.81 Å, and lies 1.4 Å off the site, and one As atom has moved 0.9 Å off its site.", "At a charge of 0 the defect can capture an electron from the conduction-band bottom, which frees 2.80 eV. The atoms then move, by 2.9 amu^½ Å in mass-weighted distance, and give 0.90 eV to phonons, so the emission peaks at 1.90 eV. Of that relaxation, 0.18 eV is the correction for the cell's size, mostly for the ions' polarisation beyond it. The motion and its forces are only those within the cell. By the forces that set off that motion, the phonons' mean energy is 66 meV, and so the Huang–Rhys factor is 14. That makes the band 0.57 eV wide at half its height in the cold, and 0.62 eV at 300 K. The two states' parabolas cross 1.00 eV up, which is the classical barrier to capture without light. Any error in HSE06's gap passes into these energies. Stiff modes rule the phonons' mean energy, so the Huang–Rhys factor is a lower bound. The electron is taken from its band's edge, though by this method it first traps itself in this crystal, by 0.51 eV, which would lower the zero-phonon line by as much. In our tests in GaN, this method's emission peaks were 0.15 to 0.9 eV too low.", "O₂ is taken as no richer than at 1000 K and 1 bar, and all else is at 0 K. With the Fermi level less than 0.01 eV above the valence-band top, or less than 0.79 eV below the conduction-band bottom, its energy is below zero, so it would form until it had pushed the Fermi level back.", "The charge 0 is stable by only 0.01 eV, which is within this method's error, so it may not be stable at all. Only the nearest neighbours are listed, so longer bonds may be left out. HSE06 often makes so wide a gap too narrow, by a few tenths of an eV or, in the widest, by over 2 eV, so levels may lie further from one edge or both than is given, and one just inside the true gap may be missed. The edges' error also passes into the formation energies of charged states, and of those with a shallow or localised carrier.", "The remaining notes are on the crystal's structure and ground state.", "An estimate puts this formula's other structure higher. It rests on a stored DFT result in our DFT code's r²SCAN+D4, shifted by a fit to the scale of our DFT code's r²SCAN+rVV10. Only the shift depends on a structure that a learned potential relaxed."]}, "run_times": {"this_property": ["Our DFT code, r²SCAN single point, 2 runs (28 atoms): 12 s (24 k-points) and 58 s (96 k-points) on 4 vCPUs (Intel Xeon).", "Our DFT code, r²SCAN single point with band energies, 4 runs (28 atoms): from 17 s (50 k-points, bands at 4 k-points) to 98 s (24 k-points, bands at 32 k-points) on 4 vCPUs, summing to 4.3 min.", "Our DFT code, HSE06 single point with band energies (28 atoms, 18 k-points, bands at 2 k-points): 3.2 min on 16 vCPUs (Intel Xeon Platinum 8124M).", "Our DFT code, r²SCAN DFPT Γ-point phonons, permittivity and Born charges with their ground state (28 atoms, 24 k-points, further k-points of its own for the field's response): 3.6 min on 4 vCPUs (AMD EPYC).", "pydefect, finite-size charge corrections, 11 runs: 3 to 4 s each on 4 vCPUs (AMD EPYC), summing to 39 s.", "Its runs, timed or not, include those on the perfect crystal, and any on an element, but not those behind its hull of competing phases."]}}